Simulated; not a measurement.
{"material": "amorphous SiO₂/largely crystalline HfO₂ with an oxide layer of 50% Mg and 50% W", "family": "dipole layers between amorphous silica and largely crystalline hafnia", "design": {"dopant": "Mg", "codopant": "W", "share": 50}, "added_cations_1e14_per_cm2": {"Mg": 3.63, "W": 3.63}, "method": "Learned potentials made this structure. NEP89 quenched the two films, and PET-MAD relaxed them, and then, with every mass set to 25 u, melted the middle of the stack at 5000 K, held it at 3200 K for 4.5 ps, cooled it to 1400 K in 9 ps and then to 100 K, and relaxed it. r²SCAN at 500 eV (PAW, Γ point, dipole correction) then relaxed it for up to 12 steps, towards 0.12 eV/Å. Atoms tagged 0 stayed where the potentials put them, and those tagged 2 moved as one body. The undoped stacks' and crystalline oxides' values were calculated beforehand in the DFT code, with the same PAW files. A threshold shift is the vacuum step of a blank, which is the same stack with a layer of HfO₂, less this stack's.", "check_against_measurements": "This method missed its check: for six elements, differences between mean shifts were 0.32 V off, where 0.25 was allowed and predicting no change gives 0.44. That supports a large change's direction, and not its size. The other quantities are unchecked. No measured shift was compared for W.", "limits": "There is no silicon channel, gate metal or fixed charge, and the layer was put at the interface by hand. The potentials have no explicit long-range electrostatics. PET-MAD's energies favour large dipoles more than r²SCAN's do, so it probably exaggerates differences between layers. The slab's free faces can set its gap. The melt's height is fixed by an assumed volume for each oxide, which the added thickness mostly repeats.", "note": "This is one small glass. Its step scatters from glass to glass by 0.6 to 1.2 V, depending on the layer, so only the mean of many is a prediction. A state's shares are as the DFT code divides it among the atoms, and another division would give other shares.", "zero_of_the_shifts": "The blank only adds HfO₂ to HfO₂, which should shift nothing, yet its vacuum step lies 0.26 ± 0.05 V from that of the stack with no layer, for an unknown cause. So the zero of these shifts is unsure by about that much, and those from the blank were mostly more negative than the measured ones. This layer's mean shift is negative from the blank and positive from the stack with no layer, so the calculation doesn't show which way it moves a threshold.", "threshold_shift_of_all_cells_V": {"mean": -0.218, "standard_error": 0.084, "cells": 128, "mean_from_the_stack_with_no_layer": 0.047}, "r2SCAN": {"vacuum_step_hafnia_less_silica_eV": -2.829, "slab_gap_eV": 1.678, "highest_filled_state_shares": {"Si": 0.04, "O": 0.94, "Hf": 0.0, "Mg": 0.02, "W": 0.0}, "lowest_empty_state_shares": {"Si": 0.02, "O": 0.36, "Hf": 0.01, "Mg": 0.0, "W": 0.61}, "threshold_shift_V": 1.433, "largest_force_left_eV_per_angstrom": 0.101, "dopants": {"Mg": {"effective_coordination_number": 4.28, "oxygen_bond_angstrom": 2.031, "share_of_its_oxygens_on_Si": 0.31, "share_of_its_oxygens_on_Hf": 0.56}, "W": {"effective_coordination_number": 4.34, "oxygen_bond_angstrom": 1.828, "share_of_its_oxygens_on_Si": 0.17, "share_of_its_oxygens_on_Hf": 0.67}}, "Si_O_Si_bridges": 44, "oxygens_on_one_Si": 8, "O_O_bonds": 0}, "structure_from_the_learned_potentials": {"cell_angstrom": [10.5, 10.5, 29.0], "elements": "Si O O Si O O O O O O O O O O Si O O O O Si O Si O Si O O O Si O O Si O Si Si O O O O O Si O O Si Si Si Si Si O O O O O O Si Si O O O Si Si Si Si O O O O O O Si Si O O O O Hf O O Hf Hf O O Hf O O O O O Hf Hf O O Hf Hf O O Hf O O O O O Hf O O O Hf Hf Hf O O Hf O O O Hf O O O O O O O O Hf O Hf Hf Hf Hf O O O O O O O O Hf Hf Hf Hf O O O Mg O O O Mg O O O W O O Mg O O W O O W O O W O O Mg", "tags": "100111110011010010000000101011011001100100010100000110010011110011111001221221222221111112221121211121212221121212221122112211212111221212221111111111111111111111111111", "positions_angstrom": [[6.051, 5.361, 9.651], [6.033, 1.217, 6.163], [3.886, 8.082, 8.479], [3.691, 4.887, 11.634], [1.89, 1.242, 12.242], [1.584, 7.93, 9.668], [10.072, 0.679, 9.666], [0.568, 3.791, 11.811], [4.447, 2.524, 7.889], [1.002, 2.716, 5.126], [2.466, 5.107, 10.617], [8.37, 2.21, 11.395], [8.086, 0.843, 7.849], [3.948, 8.54, 12.54], [3.244, 1.565, 8.419], [6.092, 9.52, 7.695], [3.726, 3.29, 12.066], [9.304, 9.105, 7.898], [6.905, 5.936, 5.891], [1.547, 9.244, 5.73], [5.449, 5.414, 8.142], [9.769, 4.477, 8.359], [0.288, 3.91, 7.258], [2.596, 6.413, 5.853], [9.848, 0.37, 12.314], [10.462, 9.365, 5.451], [7.943, 10.325, 10.239], [6.982, 0.121, 6.865], [3.62, 5.867, 12.978], [4.943, 5.443, 10.834], [2.14, 1.703, 5.741], [7.086, 6.523, 9.859], [3.941, 7.308, 13.633], [4.805, 9.402, 8.666], [7.857, 9.764, 5.797], [8.99, 3.32, 9.146], [0.597, 6.519, 11.718], [8.753, 5.523, 7.668], [1.642, 5.239, 5.255], [3.244, 1.818, 11.556], [5.622, 3.816, 5.99], [9.032, 7.354, 5.834], [8.516, 5.862, 6.104], [9.055, 0.774, 10.978], [4.952, 2.414, 6.339], [0.903, 0.033, 12.629], [9.152, 8.893, 6.262], [4.192, 6.049, 5.833], [2.104, 0.169, 5.189], [2.278, 7.878, 5.148], [9.487, 4.816, 5.243], [2.947, 1.882, 9.963], [1.272, 9.103, 11.995], [5.515, 5.344, 6.506], [2.284, 7.912, 8.23], [5.181, 9.409, 10.24], [2.138, 6.531, 7.408], [2.01, 1.713, 7.377], [8.894, 10.345, 8.857], [0.608, 7.994, 10.964], [0.883, 5.07, 10.953], [8.059, 3.564, 10.462], [3.814, 0.082, 8.257], [1.738, 9.137, 7.333], [0.055, 5.299, 9.538], [0.964, 10.442, 14.268], [6.586, 3.799, 9.882], [4.374, 0.678, 11.95], [4.9, 9.653, 11.789], [0.465, 4.179, 5.668], [3.65, 2.209, 5.391], [6.34, 9.401, 12.605], [7.235, 10.127, 23.808], [1.987, 3.116, 23.825], [8.828, 9.192, 20.015], [1.988, 10.121, 23.813], [4.431, 6.613, 23.874], [1.532, 8.234, 19.486], [5.86, 3.116, 22.334], [9.675, 3.12, 23.871], [7.235, 3.124, 23.801], [0.615, 10.122, 22.341], [9.676, 6.623, 23.865], [0.19, 10.285, 16.561], [7.102, 5.396, 17.666], [3.212, 6.831, 19.397], [0.677, 3.439, 20.128], [4.987, 8.331, 19.477], [6.757, 4.925, 19.653], [1.987, 6.623, 23.824], [4.431, 3.111, 23.869], [0.617, 3.122, 22.35], [3.32, 1.424, 16.997], [6.177, 3.056, 20.282], [10.0, 4.871, 22.056], [2.398, 4.66, 19.752], [2.023, 8.369, 21.861], [7.807, 7.349, 15.786], [6.92, 2.491, 17.616], [8.398, 6.28, 19.689], [7.272, 8.37, 21.856], [8.46, 3.713, 17.164], [9.998, 8.372, 22.05], [9.837, 8.225, 18.617], [2.026, 4.874, 21.868], [8.53, 8.371, 23.438], [3.279, 1.364, 23.446], [6.708, 1.414, 19.334], [3.444, 3.087, 20.196], [7.273, 4.879, 21.852], [3.412, 1.111, 20.043], [4.43, 10.114, 23.872], [5.776, 6.612, 20.264], [9.676, 10.121, 23.864], [8.526, 1.371, 23.435], [7.27, 1.372, 21.85], [8.594, 0.579, 19.416], [5.005, 4.507, 18.373], [9.999, 1.374, 22.051], [4.744, 1.364, 22.05], [2.034, 1.331, 18.582], [5.496, 7.448, 14.246], [4.749, 4.867, 22.059], [3.279, 8.363, 23.447], [1.846, 7.994, 17.441], [8.201, 7.163, 17.898], [8.527, 4.871, 23.438], [3.347, 6.574, 17.261], [5.861, 10.117, 22.339], [4.889, 7.797, 17.635], [2.296, 4.94, 17.803], [0.765, 6.446, 20.23], [2.023, 1.376, 21.862], [4.747, 8.365, 22.056], [4.538, 2.775, 16.107], [7.237, 6.622, 23.817], [5.74, 10.242, 20.242], [0.618, 6.622, 22.347], [5.866, 6.617, 22.344], [3.282, 4.864, 23.452], [1.695, 9.02, 15.675], [0.261, 7.556, 15.008], [8.493, 4.708, 11.507], [4.593, 5.502, 15.921], [0.048, 1.595, 19.201], [3.183, 10.235, 16.119], [3.21, 9.482, 19.698], [9.598, 8.28, 10.626], [8.65, 6.617, 10.868], [8.577, 3.783, 19.136], [7.071, 4.054, 15.616], [3.0, 7.588, 14.948], [9.352, 6.506, 15.008], [7.277, 9.792, 15.129], [8.47, 7.536, 13.457], [9.499, 3.498, 12.813], [9.666, 2.118, 14.447], [0.4, 9.93, 20.229], [0.195, 1.402, 15.697], [9.96, 2.284, 17.182], [1.779, 2.184, 15.74], [7.001, 8.488, 14.063], [4.717, 1.218, 18.476], [9.521, 5.028, 14.109], [5.533, 4.175, 16.632], [7.225, 8.618, 18.848], [9.496, 5.691, 16.701], [9.846, 4.989, 20.01]]}, "structure_after_r2SCAN": {"cell_angstrom": [10.5, 10.5, 29.0], "elements": "Si O O Si O O O O O O O O O O Si O O O O Si O Si O Si O O O Si O O Si O Si Si O O O O O Si O O Si Si Si Si Si O O O O O O Si Si O O O Si Si Si Si O O O O O O Si Si O O O O Hf O O Hf Hf O O Hf O O O O O Hf Hf O O Hf Hf O O Hf O O O O O Hf O O O Hf Hf Hf O O Hf O O O Hf O O O O O O O O Hf O Hf Hf Hf Hf O O O O O O O O Hf Hf Hf Hf O O O Mg O O O Mg O O O W O O Mg O O W O O W O O W O O Mg", "tags": "100111110011010010000000101011011001100100010100000110010011110011111001221221222221111112221121211121212221121212221122112211212111221212221111111111111111111111111111", "positions_angstrom": [[6.039, 5.382, 9.644], [6.033, 1.217, 6.163], [3.886, 8.082, 8.479], [3.681, 4.914, 11.625], [1.867, 1.267, 12.213], [1.592, 7.932, 9.673], [10.058, 0.695, 9.656], [0.565, 3.795, 11.802], [4.447, 2.524, 7.889], [1.002, 2.716, 5.126], [2.449, 5.147, 10.629], [8.341, 2.228, 11.369], [8.086, 0.843, 7.849], [3.926, 8.593, 12.541], [3.244, 1.565, 8.419], [6.092, 9.52, 7.695], [3.704, 3.319, 12.069], [9.304, 9.105, 7.898], [6.905, 5.936, 5.891], [1.547, 9.244, 5.73], [5.449, 5.414, 8.142], [9.769, 4.477, 8.359], [0.288, 3.91, 7.258], [2.596, 6.413, 5.853], [9.81, 0.395, 12.283], [10.462, 9.365, 5.451], [7.923, 10.333, 10.223], [6.982, 0.121, 6.865], [3.634, 5.906, 12.965], [4.932, 5.461, 10.829], [2.14, 1.703, 5.741], [7.067, 6.545, 9.87], [3.972, 7.343, 13.604], [4.805, 9.402, 8.666], [7.857, 9.764, 5.797], [8.971, 3.327, 9.135], [0.56, 6.536, 11.711], [8.753, 5.523, 7.668], [1.642, 5.239, 5.255], [3.225, 1.853, 11.542], [5.622, 3.816, 5.99], [9.032, 7.354, 5.834], [8.516, 5.862, 6.104], [9.022, 0.798, 10.943], [4.952, 2.414, 6.339], [0.867, 0.066, 12.559], [9.152, 8.893, 6.262], [4.192, 6.049, 5.833], [2.104, 0.169, 5.189], [2.278, 7.878, 5.148], [9.487, 4.816, 5.243], [2.937, 1.904, 9.957], [1.25, 9.119, 11.985], [5.515, 5.344, 6.506], [2.284, 7.912, 8.23], [5.168, 9.422, 10.243], [2.138, 6.531, 7.408], [2.01, 1.713, 7.377], [8.891, 10.34, 8.847], [0.596, 8.006, 10.941], [0.866, 5.084, 10.954], [8.035, 3.585, 10.438], [3.814, 0.082, 8.257], [1.738, 9.137, 7.333], [0.044, 5.302, 9.54], [0.903, 10.503, 14.204], [6.559, 3.816, 9.882], [4.352, 0.717, 11.956], [4.879, 9.696, 11.776], [0.465, 4.179, 5.668], [3.65, 2.209, 5.391], [6.322, 9.461, 12.585], [7.192, 10.222, 23.609], [1.944, 3.211, 23.626], [8.767, 9.291, 19.813], [1.944, 10.216, 23.614], [4.387, 6.708, 23.675], [1.507, 8.328, 19.308], [5.816, 3.211, 22.134], [9.631, 3.215, 23.672], [7.191, 3.218, 23.602], [0.571, 10.216, 22.142], [9.633, 6.718, 23.666], [0.215, 10.354, 16.504], [7.064, 5.477, 17.466], [3.183, 6.921, 19.239], [0.641, 3.529, 19.946], [4.951, 8.42, 19.289], [6.71, 5.008, 19.447], [1.944, 6.718, 23.624], [4.388, 3.206, 23.67], [0.573, 3.218, 22.151], [3.33, 1.501, 16.758], [6.136, 3.141, 20.085], [9.957, 4.966, 21.857], [2.368, 4.771, 19.553], [1.98, 8.464, 21.662], [7.83, 7.41, 15.636], [6.866, 2.654, 17.43], [8.35, 6.353, 19.511], [7.228, 8.466, 21.657], [8.476, 3.815, 16.962], [9.955, 8.467, 21.851], [9.802, 8.305, 18.458], [1.983, 4.968, 21.669], [8.486, 8.466, 23.239], [3.236, 1.459, 23.247], [6.663, 1.516, 19.114], [3.41, 3.199, 20.016], [7.23, 4.974, 21.653], [3.344, 1.23, 19.825], [4.387, 10.208, 23.673], [5.745, 6.698, 20.071], [9.633, 10.216, 23.665], [8.483, 1.466, 23.236], [7.227, 1.467, 21.651], [8.536, 0.665, 19.197], [4.954, 4.633, 18.168], [9.956, 1.469, 21.852], [4.7, 1.459, 21.851], [2.02, 1.445, 18.348], [5.526, 7.509, 14.199], [4.705, 4.962, 21.86], [3.236, 8.458, 23.248], [1.835, 8.087, 17.3], [8.187, 7.23, 17.72], [8.483, 4.966, 23.239], [3.336, 6.637, 17.062], [5.818, 10.212, 22.14], [4.848, 7.889, 17.453], [2.224, 5.048, 17.616], [0.724, 6.534, 20.04], [1.98, 1.471, 21.663], [4.704, 8.46, 21.857], [4.561, 2.841, 15.894], [7.193, 6.717, 23.618], [5.733, 10.328, 20.048], [0.574, 6.717, 22.148], [5.822, 6.712, 22.145], [3.239, 4.959, 23.253], [1.694, 9.088, 15.548], [0.311, 7.597, 14.858], [8.48, 4.724, 11.482], [4.563, 5.549, 15.718], [0.016, 1.672, 18.993], [3.208, 10.308, 15.897], [3.181, 9.587, 19.508], [9.594, 8.305, 10.595], [8.657, 6.636, 10.826], [8.546, 3.877, 18.932], [7.08, 4.16, 15.416], [3.023, 7.61, 14.924], [9.384, 6.566, 14.822], [7.323, 9.857, 15.048], [8.493, 7.565, 13.324], [9.466, 3.498, 12.756], [9.595, 2.164, 14.387], [0.362, 10.047, 20.033], [0.178, 1.448, 15.592], [9.935, 2.352, 17.074], [1.745, 2.27, 15.59], [7.038, 8.539, 14.004], [4.682, 1.315, 18.29], [9.586, 5.053, 14.01], [5.547, 4.255, 16.436], [7.196, 8.691, 18.652], [9.489, 5.776, 16.559], [9.813, 5.074, 19.811]]}, "run_times": ["melt and quench of 2 cells with the learned potential PET-MAD, 64 runs (168 atoms): 2,163 to 6,279 s each on 4 vCPUs (AMD EPYC, Intel Xeon).", "r²SCAN relaxation, 128 runs (168 atoms): 108 to 1,215 s each on 16 vCPUs (AMD EPYC, Intel Xeon).", "HSE06 single point, 4 runs (168 atoms): 489 to 774 s each on 16 vCPUs (AMD EPYC)."]}